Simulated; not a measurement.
{"formula": "ScCo2Ge", "space_group": "Fm-3m", "property": "optical response and colour of a metal", "method": {"name": "r²SCAN", "program": "dft", "known_error": "In our tests on 21 metals, its reflectance near 633 nm missed the measured one by 4 percentage points in the median, but by 19 to 28 in copper, TiN and AuAl₂, and in an earlier test by 38 in VN."}, "notes": ["The spectrum is that of independent particles, without local fields or spin–orbit coupling. The free electrons' damping isn't calculated, but taken as 0.1 eV. The transitions between bands are smeared by 0.1 eV, and their lifetimes, which would smooth peaks and dips, are left out.", "A reflectance is a flat surface's at normal incidence, and the colour is that of its mirror reflection in daylight. They and ε are means over polarisations. The film is free-standing and has that mean ε, and the sunlight is AM1.5G. The sphere is far smaller than the wavelength, and a value for a range is a mean over photon energy. The dip is the lowest clear local minimum from 390 to 750 nm, and its place is only rough.", "These are the figures of the magnetic order that is given, and can change much with that order. The plasma energy and colour can be far off if the moments are false. Its magnetic order, with its orbitals, has less symmetry than the structure, and so adds to any difference between polarisations. Domains, or warmth, would average that part out.", "The lowest plasmon is taken as the first energy at which ε₁ rises through zero with an ε₂ under 2, or under 5 if that zero is sharp. The strongest peak of energy loss can lie far higher. Over 8 eV ε₁ often grazes zero, so the plasmon can be many eV wide, and another zero could have counted. Its energy hasn't been tested against measurement.", "The remaining notes are on the crystal's structure and ground state.", "r²SCAN puts the magnetic metals Cr, Fe and Co too low in energy beside many of their compounds, so one that has been made can seem unstable, most of all where that element is among its competing phases.", "r²SCAN can give a metal moments that are too large, or that the real one lacks, and can choose the wrong order."], "caution": "The crystal's structure or ground state is in some doubt; see the notes after the results.", "structure": {"cell": {"a": 5.949}, "sites": [["Sc", "4a", 0, 0, 0], ["Co", "8c", 0.25, 0.25, 0.25], ["Ge", "4b", 0.5, 0.5, 0.5]], "relaxed_in": "r²SCAN", "starting_structure": "a calculated one from the Materials Project"}, "values": {"unscreened_plasma_energy_of_free_electrons_eV": 3.82, "polarisation_of_plasmon_and_onset": "in the direction in which the crystal conducts best", "lowest_plasmon_eV": 16.38, "interband_onset_eV": null, "reflectance_percent": {"450 nm": 45, "550 nm": 48, "633 nm": 47, "650 nm": 45}, "permittivity_at_633_nm": {"ε1": 14, "ε2": 18}, "dip_in_reflectance": {"wavelength_nm": 690, "reflectance_percent": 43}, "interband_ε2": {"0.5 eV": 15, "0.75 eV": 13, "1 eV": 18, "1.25 eV": 16, "1.5 eV": 16, "2 eV": 19, "3 eV": 14, "5 eV": 15}, "colour_CIELAB": {"L*": 75, "a*": -3, "b*": 3, "C*": 4}, "sunlight_absorbed_by_an_opaque_piece_percent": 51, "daylight_through_a_10_nm_film_percent": 22, "width_of_hyperbolic_range_eV": null, "absorption_of_a_small_sphere_in_water_um2_per_um3": {"400 to 700 nm": 12, "700 to 1350 nm": 5.5}, "mean_interband_ε2_from_800_to_2500_nm": 15}, "ground_state": {"method": "r²SCAN", "program": "dft", "energy_above_hull_meV_per_atom": 108, "magnetic_order": "antiferromagnetic"}, "notes_on_the_results": {"notes": ["The free electrons' plasma energy is 3.82 eV (4.6 along a, 4.6 along b and 1.3 along c). The plasmon is given for light polarised in the direction in which the crystal conducts best. That polarisation's ε₁ first rises through zero at 0.88 eV, but with an ε₂ of 22 that is too damped to count as a plasmon. The lowest zero that is sharp, or has little loss, is the plasmon at 16.38 eV.", "Up to 8 eV, the mean ε₂ of the transitions between bands has local peaks of 19 at 1.1 eV, 20 at 2.4 eV and 17 at 4.6 eV. For light polarised in the direction in which the crystal conducts best, the ε₂ of the transitions between bands is already over 1 at 0.3 eV, the lowest energy that is looked at, so no onset is given. A clear window, in which it stays under 1 just above the plasmon, is looked for only where the plasmon lies under 5 eV.", "At 633 nm, depending on the polarisation, the reflectance runs from 44 to 52%, a contrast of 8 points.", "Between 0.5 and 5 eV, a small sphere of it in water absorbs with its most prominent peak at 3.16 eV, where its cross-section for each volume is 21 μm² per μm³ and ε is 4.1 + 9.8i for the polarisation that absorbs most. By 5 eV that cross-section has risen further, to 36. The sphere's plasmon needs ε₁ near −3.5 and a small ε₂.", "From 0.48 eV to 0.66 eV the crystal is hyperbolic: ε₁ is negative for one polarisation and positive for another, and in both larger in size than ε₂. The loss matters least at 0.61 eV, where ε is −29 + 22i along a and 18 + 13i along c. Its lower end is set by the positive ε₁, and just beyond it ε is 16 + 17i along c. Its upper end is set by the negative ε₁, and just beyond it ε is −19 + 20i along a.", "The order of its spins splits polarisations that the structure makes alike, so its contrast between polarisations and any hyperbolic range may owe something to that order, and aren't given as values.", "The remaining notes are on the crystal's structure and ground state.", "In its magnetic order, a distortion strains the crystal by up to 2.5%, which is averaged out in the structure that is given."]}, "run_times": {"this_property": ["r²SCAN single point with independent-particle optics (8 atoms, 768 k-points, 384-point k-mesh for the optics, 124 bands, k·p interpolation between the k-points, spin-polarised): 3.2 min on 4 vCPUs (Intel Xeon)."]}}